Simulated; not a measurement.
{"formula": "InNbO4", "space_group": "C2/m", "property": "Seebeck coefficient against doping and temperature", "of": {"carriers": "holes"}, "method": {"name": "Boltzmann equation at a constant relaxation time, on r²SCAN's bands with spin–orbit coupling", "program": "The DFT code and BoltzTraP2 26.3.1", "known_error": "In our only tests with gaps over 1 eV in r²SCAN, on three oxides and TiCoSb, whose gaps reach 2.2 eV, it fell short of all 14 measured coefficients, typically by a third."}, "notes": ["BoltzTraP2 interpolated the bands from 336 k-points that symmetry leaves distinct, and misses further points near the edges by about 1 meV.", "Each mass is that of one parabolic band with as many holes and the same conductivity or Seebeck coefficient.", "The values without an axis are for grains of all orientations side by side. In so low a symmetry the axes are the conductivity's principal ones, which are found anew at each doping and temperature.", "While one sign of carrier conducts, the coefficient depends on how the relaxation time changes with energy, and not on its length. The second set of values has scattering in proportion to the density of states, which in doped crystals missed measurements by more, nearly always falling short, and sometimes had the wrong sign.", "Doping only moves the Fermi level in the static crystal's bands, which is crude at 10²¹ per cm³. Phonon drag and polarons are left out, and whether the crystal can be so doped or so heated isn't calculated.", "The remaining notes are on the crystal's structure and ground state.", "In a wide-gap oxide of Ti, V, Nb, Ta, Mo or W, the gap in r²SCAN is typically 0 to 15% below the measured edge of absorption, by our tests."], "caution": "Some of these results are doubtful; see the notes after them.", "values": {"net_doping_per_cm3": [1e+18, 1e+19, 1e+20, 1e+21], "seebeck_coefficient_microvolt_per_K": {"300 K": [698, 500, 302, 112], "600 K": [774, 575, 378, 187], "900 K": [825, 627, 429, 236]}, "seebeck_coefficient_with_scattering_by_density_of_states_microvolt_per_K": {"300 K": [671, 473, 278, 93], "600 K": [737, 539, 340, 145], "900 K": [783, 584, 386, 192]}, "seebeck_coefficient_by_axis_microvolt_per_K": {"best conducting": {"300 K": [705, 507, 309, 119], "600 K": [782, 584, 386, 196], "900 K": [833, 634, 436, 243]}, "second": {"300 K": [671, 473, 274, 78], "600 K": [732, 533, 335, 141], "900 K": [782, 584, 386, 194]}, "third": {"300 K": [697, 498, 300, 104], "600 K": [758, 560, 362, 168], "900 K": [807, 609, 411, 218]}}, "conductivity_over_relaxation_time_1e18_per_ohm_m_s": {"300 K": [0.0094, 0.094, 0.93, 8.6], "600 K": [0.0077, 0.077, 0.76, 7.0], "900 K": [0.0064, 0.064, 0.64, 6.1]}, "conductivity_over_relaxation_time_by_axis_1e18_per_ohm_m_s": {"best conducting": {"300 K": [0.021, 0.21, 2.1, 20], "600 K": [0.018, 0.18, 1.8, 17], "900 K": [0.016, 0.16, 1.6, 15]}, "second": {"300 K": [0.005, 0.049, 0.48, 3.6], "600 K": [0.0031, 0.031, 0.3, 2.4], "900 K": [0.0021, 0.021, 0.21, 1.8]}, "third": {"300 K": [0.0026, 0.026, 0.26, 2.3], "600 K": [0.002, 0.02, 0.2, 1.7], "900 K": [0.0015, 0.015, 0.15, 1.4]}}, "fermi_level_below_the_valence_band_top_eV": {"300 K": [-0.15, -0.09, -0.03, 0.05], "600 K": [-0.36, -0.24, -0.12, 0.02], "900 K": [-0.58, -0.4, -0.22, -0.03]}, "conductivity_mass_in_electron_masses": {"300 K": [3.0, 3.0, 3.0, 3.3], "600 K": [3.7, 3.7, 3.7, 4.0], "900 K": [4.4, 4.4, 4.4, 4.7]}, "seebeck_mass_in_electron_masses": {"300 K": [4.9, 4.9, 4.8, 4.1], "600 K": [4.4, 4.4, 4.4, 4.3], "900 K": [4.4, 4.4, 4.4, 4.3]}, "highest_power_factor_over_relaxation_time_1e10_W_per_m_K2_s": {"300 K": 13, "600 K": 25, "900 K": 34}, "doping_at_that_power_factor_per_cm3": {"300 K": 5e+20, "600 K": 1e+21, "900 K": 1e+21}, "seebeck_coefficient_at_that_power_factor_microvolt_per_K": {"300 K": 173, "600 K": 187, "900 K": 236}, "gap_of_these_bands_eV": 3.99}, "structure": {"cell": {"a": 13.252, "b": 3.89, "c": 6.967, "beta": 107.35}, "sites": [["In", "4i", 0.1942, 0, 0.2986], ["Nb", "4i", 0.0985, 0, 0.7177], ["O", "4i", 0.0502, 0, 0.3695], ["O", "4i", 0.1312, 0, 0.9877], ["O", "4i", 0.2468, 0, 0.6472], ["O", "4i", 0.3731, 0, 0.3051]], "relaxed_in": "r²SCAN", "starting_structure": "a calculated one from the Open Quantum Materials Database"}, "ground_state": {"method": "r²SCAN", "program": "dft", "energy_above_hull_meV_per_atom": 45, "magnetic_order": "none"}, "notes_on_the_results": {"notes": ["The bands have a gap of 3.99 eV, against a gap of 3.99 eV without spin–orbit coupling.", "Within 0.3 eV of their top, the valence bands have maxima at a point near k = (0, 0.52, 0) (2 valleys), at a point near k = (0.74, 0.47, −0.43) (2 valleys, 0.15 eV lower) and at the zone-boundary point k = (0.5, 0.5, 0) (2 valleys, 0.19 eV lower). Here k is in the reciprocal axes of the conventional cell. Valleys with a barrier of under 15 meV between them count as one.", "The highest power factor is sought among the dopings of 10¹⁷ to 10²¹ per cm³ that give the coefficient the carriers' own sign, and leave the Fermi level within 0.5 eV of the gap. At 600 and 900 K it is still rising at one of those limits.", "The remaining notes are on the crystal's structure and ground state.", "The crystal lies 45 meV per atom above another structure of this formula, a measured one (COD 1524100) in space group P2/c."]}, "run_times": {"this_property": ["r²SCAN+SOC single point with band energies, 2 runs (12 atoms, 72 k-points): 14 s (bands at 72 k-points) and 39 s (bands at 304 k-points) on 16 vCPUs (AMD EPYC).", "BoltzTraP2, band interpolation and Boltzmann transport (12 atoms, 14 bands, 336 irreducible k-points): 6 s on 4 vCPUs (AMD EPYC).", "BoltzTraP2, band interpolation and search for valleys (12 atoms, 14 bands, 336 irreducible k-points): 4 s on 4 vCPUs (AMD EPYC).", "Together these used 15 vCPU-minutes."]}}